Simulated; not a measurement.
{"formula": "Ba2ThUS6", "space_group": "P2_1/c", "property": "band gap", "method": {"name": "HSE06, without phonons or spin–orbit coupling", "program": "dft", "known_error": "We have no test on such magnets, and in our tests on four magnetic dioxides of actinides HSE06 missed the measured gap by 0.3 eV on average."}, "notes": ["Spin–orbit coupling, which is left out, splits a partly filled f shell, and may change this gap markedly.", "Coordinates of k are in the reciprocal axes of the conventional cell.", "The remaining notes are on the crystal's structure and ground state.", "A partly filled 5f shell has several states in r²SCAN, and a calculation can end in one that is up to 0.1 eV per atom above the lowest, with another gap and another ranking of the magnetic orders.", "The ground state's moments on uranium are the spins alone, without the orbital moments that spin–orbit coupling brings. The real moments on uranium, and their order, may be quite different, or they may vanish.", "r²SCAN puts the filled 5f levels of uranium too high and the empty ones too low, so the real gap may be much wider than r²SCAN's.", "r²SCAN+rVV10 can choose the wrong magnetic order, or give one to a crystal that really has none."], "caution": "The crystal's structure or ground state is in some doubt; see the notes after the results.", "structure": {"cell": {"a": 7.252, "b": 7.61, "c": 12.705, "beta": 124.62}, "sites": [["Ba", "4e", 0.2706, 0.067, 0.7505], ["Th", "2a", 0, 0, 0], ["U", "2d", 0.5, 0, 0.5], ["S", "4e", 0.155, 0.0289, 0.2534], ["S", "4e", 0.2526, 0.698, 0.0517], ["S", "4e", 0.3576, 0.2023, 0.0509]], "relaxed_in": "r²SCAN+rVV10", "starting_structure": "a calculated one from the Alexandria database"}, "values": {"band_gap_eV": 2.61, "gap_type": "direct", "valence_top_at": "zone-boundary point k = (0.5, 0, 0)", "conduction_bottom_at": "zone-boundary point k = (0.5, 0, 0)", "least_direct_gap_eV": 2.61, "band_gap_with_spin_orbit_eV": null}, "ground_state": {"method": "r²SCAN+rVV10", "program": "dft", "energy_above_hull_meV_per_atom": 37, "band_gap_eV": 0.79, "band_gap_with_spin_orbit_eV": 0.63, "magnetic_order": "ferromagnetic", "kind_of_order_is_decided_in_this_method": false}, "notes_on_the_results": {"notes": ["Both edges belong to the majority spin.", "The valence bands are as high at Γ, to within 0.01 eV.", "HSE06 with spin–orbit coupling isn't set up here for magnets. The change that the coupling makes in r²SCAN+rVV10 would leave a gap of 2.45 eV, but what it does to this partly filled shell there needn't hold in HSE06.", "The remaining notes are on the crystal's structure and ground state.", "The magnetic order is undecided, since the lowest states are too close to rank with confidence. The spins lie 7.3 Å or more apart and hardly couple, so they would be paramagnetic at all but the lowest temperatures.", "The gap depends on the order: in r²SCAN+rVV10 and on the same k-points, another state, with opposed spins and no net moment, has a gap that is 0.09 eV wider."]}, "run_times": {"this_property": ["HSE06 single point with band energies, 2 runs (20 atoms, 18 k-points, bands at 7 k-points, spin-polarised): 9.4 to 14 min each on 32 vCPUs (AMD EPYC).", "PBEsol+U single point, 2 runs (20 atoms, 4 k-points, spin-polarised): 10 s to 1.7 min each on 4 vCPUs (AMD EPYC).", "PBEsol+U search for the lowest filling of the orbitals (20 atoms, 4 k-points, spin-polarised, light settings): 20 s on 4 vCPUs (AMD EPYC).", "Together these used 13 vCPU-hours."]}}